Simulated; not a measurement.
{"formula": "MnCuSb2", "space_group": "P-3m1", "property": "electric field gradients and quadrupole couplings", "method": {"name": "r²SCAN", "program": "dft", "known_error": "In our tests on 74 crystals, none a known magnet or with a U, 83 quadrupole couplings lay typically 10% from the measured ones, but small ones can be far off, and in four salts with nearly degenerate d orbitals Fe's Mössbauer splittings were mostly 1.6 to 3 times too large."}, "notes": ["The gradients are for atoms at rest. Vzz is the tensor's principal value of largest size. A coupling is the size of eQVzz/h, for the isotope's tabulated quadrupole moment Q (Stone, IAEA, INDC(NDS)-0833, 2021).", "Spin–orbit coupling is left out, which can move the gradients at and beside Sb. In our tests it moved some heavy elements' by next to nothing, and Bi's in Bi₂Se₃ by over half.", "The gradients are those of the magnetic state, whose order, uneven filling of the orbitals or slight distortion can give a site a gradient or an asymmetry that the structure's symmetry forbids. Where it makes a site's atoms differ, the largest is given. An NQR line leaves out the hyperfine field of that order, which would split it.", "The remaining notes are on the crystal's structure and ground state.", "r²SCAN can give a metal moments that are too large, or that the real one lacks, and can choose the wrong order."], "caution": "Some of these results are doubtful; see the notes after them.", "values": {"sites": {"Mn": {"Vzz_1e21_V_per_m2": -0.9, "asymmetry": 0.0, "isotope": "55Mn", "quadrupole_coupling_size_MHz": 7.21, "highest_NQR_line_MHz": 2.16}, "Cu": {"Vzz_1e21_V_per_m2": -1.74, "asymmetry": 0.0, "Vzz_axis": "along c (towards a neighbouring Mn)", "isotope": "63Cu", "quadrupole_coupling_size_MHz": 9.24, "highest_NQR_line_MHz": 4.62}, "Sb": {"Vzz_1e21_V_per_m2": 9.74, "asymmetry": 0.0, "isotope": "121Sb", "quadrupole_coupling_size_MHz": 128, "highest_NQR_line_MHz": 38.4}}}, "structure": {"cell": {"a": 4.136, "c": 5.46}, "sites": [["Mn", "1a", 0, 0, 0], ["Cu", "1b", 0, 0, 0.5], ["Sb", "2d", "1/3", "2/3", 0.248]], "relaxed_in": "r²SCAN", "starting_structure": "a calculated one, made by putting other elements into a structure from the Materials Project or the Crystallography Open Database and relaxing it with the learned potential PET-OMat"}, "ground_state": {"method": "r²SCAN", "program": "dft", "energy_above_hull_meV_per_atom": 45, "magnetic_order": "antiferromagnetic"}, "notes_on_the_results": {"notes": ["By Löwdin's projections, Cu's d orbitals hold 9.74 electrons, and dxy + dx²−y² − (dxz + dyz)/2 − dz² is 0.00, with z along the axis of Vzz. These counts move charge from anions to cations, so they compare only between sites with like neighbours, and to about 0.03 electron. A positive imbalance makes Vzz more positive, but uneven p orbitals, which aren't counted, often outweigh it.", "At Mn and Sb, a coarser mesh of k-points may change the gradient by up to a quarter, or by 0.04 × 10²¹ V/m² where it is small."]}, "run_times": {"this_property": ["r²SCAN single point with electric field gradients, 2 runs (8 atoms, spin-polarised): 19 s (1,125 k-points) and 40 s (3,087 k-points) on 16 vCPUs (AMD EPYC).", "r²SCAN single point (8 atoms, 576 k-points, spin-polarised): 16 s on 16 vCPUs (AMD EPYC).", "Together these used 20 vCPU-minutes."]}}